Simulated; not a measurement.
{"formula": "Ce3Ga", "space_group": "Pm-3m", "property": "optical response and colour of a metal", "method": {"name": "r²SCAN", "program": "dft", "known_error": "In our tests on 21 metals, its reflectance near 633 nm missed the measured one by 4 percentage points in the median, but by 19 to 28 in copper, TiN and AuAl₂, and in an earlier test by 38 in VN."}, "notes": ["The spectrum is that of independent particles, without local fields or spin–orbit coupling. The free electrons' damping isn't calculated, but taken as 0.1 eV. The transitions between bands are smeared by 0.1 eV, and their lifetimes, which would smooth peaks and dips, are left out.", "A reflectance is a flat surface's at normal incidence, and the colour is that of its mirror reflection in daylight. They and ε are means over polarisations. The film is free-standing and has that mean ε, and the sunlight is AM1.5G. The sphere is far smaller than the wavelength, and a value for a range is a mean over photon energy.", "These are the figures of the magnetic order that is given, and can change much with that order. The plasma energy and colour can be far off if the moments are false. Correlation, which makes the electrons of a narrow f band heavier, is left out, so the real plasma energies are probably lower. r²SCAN misplaces the f levels of Ce, so the transitions from or to them are unreliable.", "The lowest plasmon is taken as the first energy at which ε₁ rises through zero with an ε₂ under 2, or under 5 if that zero is sharp. The strongest peak of energy loss can lie far higher. Over 8 eV ε₁ often grazes zero, so the plasmon can be many eV wide, and another zero could have counted. Its energy hasn't been tested against measurement.", "The remaining notes are on the crystal's structure and ground state.", "r²SCAN leaves the 4f electron of trivalent Ce at the Fermi level, which can make an insulator a metal. A partly filled 4f shell has several states in r²SCAN, and a calculation can end in one that is up to 0.1 eV per atom above the lowest.", "r²SCAN can give a metal moments that are too large, or that the real one lacks, and can choose the wrong order."], "caution": "The crystal's structure or ground state is in some doubt; see the notes after the results.", "values": {"unscreened_plasma_energy_of_free_electrons_eV": 2.89, "lowest_plasmon_eV": 11.21, "interband_onset_eV": null, "reflectance_percent": {"450 nm": 61, "550 nm": 67, "633 nm": 66, "650 nm": 66}, "permittivity_at_633_nm": {"ε1": -9.0, "ε2": 30}, "interband_ε2": {"0.5 eV": 69, "0.75 eV": 67, "1 eV": 62, "1.25 eV": 60, "1.5 eV": 38, "2 eV": 30, "3 eV": 12, "5 eV": 7.8}, "plasmonic_quality_−ε1/ε2_at_633_nm": 0.29, "colour_CIELAB": {"L*": 85, "a*": -2, "b*": 4, "C*": 5}, "sunlight_absorbed_by_an_opaque_piece_percent": 34, "daylight_through_a_10_nm_film_percent": 16, "absorption_of_a_small_sphere_in_water_um2_per_um3": {"400 to 700 nm": 14, "700 to 1350 nm": 3.1}, "mean_interband_ε2_from_800_to_2500_nm": 60}, "structure": {"cell": {"a": 4.7}, "sites": [["Ce", "3c", 0, 0.5, 0.5], ["Ga", "1a", 0, 0, 0]], "relaxed_in": "r²SCAN", "starting_structure": "a calculated one from the Materials Project"}, "ground_state": {"method": "r²SCAN", "program": "dft", "energy_above_hull_meV_per_atom": 3, "magnetic_order": "ferromagnetic"}, "notes_on_the_results": {"notes": ["The mean ε₁ first rises through zero at 0.36 eV, but with an ε₂ of 90 that is too damped to count as a plasmon. The lowest zero that is sharp, or has little loss, is the plasmon at 11.21 eV.", "The mean ε₂ of the transitions between bands is already over 1 at 0.3 eV, the lowest energy that is looked at, so no onset is given. A clear window, in which it stays under 1 just above the plasmon, is looked for only where the plasmon lies under 5 eV.", "The absorption of a small sphere of it in water has no strong, clear peak between 0.5 and 5 eV, but rises to 69 μm² per μm³ by 5 eV. The sphere's plasmon needs ε₁ near −3.5 and a small ε₂.", "The remaining notes are on the crystal's structure and ground state.", "Learned potentials relaxed some other structures of this formula and put them higher, and DFT didn't calculate them, so one may still be lower."]}, "run_times": {"this_property": ["r²SCAN single point with independent-particle optics (4 atoms, 2,048 k-points, 66 empty bands, spin-polarised): 6.6 min on 4 vCPUs (AMD EPYC)."]}}